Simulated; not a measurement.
{"formula": "CaMg6In4", "space_group": "P-6m2", "property": "electric field gradients and quadrupole couplings", "method": {"name": "r²SCAN", "program": "dft", "known_error": "In our tests on 74 crystals, 83 quadrupole couplings of various elements lay typically 10% from the measured ones, and within 25% four times in five, though small ones can be far off."}, "notes": ["Spin–orbit coupling is left out, which can move the gradients at and beside In. In our tests it moved some heavy elements' by next to nothing, and Bi's in Bi₂Se₃ by over half."], "caution": "Some of these results are doubtful; see the notes after them.", "values": {"sites": null}, "structure": {"cell": {"a": 8.323, "c": 4.57}, "sites": [["Ca", "1a", 0, 0, 0], ["Mg", "3j", 0.5334, 0.4666, 0], ["Mg", "3k", 0.2064, 0.7936, 0.5], ["In", "1c", "1/3", "2/3", 0], ["In", "3k", 0.8044, 0.1956, 0.5]], "relaxed_in": "r²SCAN", "starting_structure": "a calculated one from the Alexandria database"}, "ground_state": {"method": "r²SCAN", "program": "dft", "energy_above_hull_meV_per_atom": 54, "magnetic_order": "none"}, "notes_on_the_results": {"notes": ["The gradients are for atoms at rest. Vzz is the tensor's principal value of largest size, in 10²¹ V/m², and η its asymmetry. C_Q is the size of eQVzz/h, for ¹¹⁵In, which has spin 9/2 and Q = +772 mb (Stone, IAEA, INDC(NDS)-0833, 2021). A site's number counts its element's sites in the structure's order. None is given as a value, since a gradient at In didn't settle.", "The gradient at In1 didn't settle, since its Vzz of about −2.46 changes by 0.78 on a coarser mesh of k-points.", "At In2, Vzz = +9.29 at right angles to c and η = 0.26, so ¹¹⁵In has C_Q = 173 MHz and its highest NQR line at 28.7 MHz.", "By Löwdin's projections, In2's p orbital along the axis of Vzz holds 0.87 electrons, and the two across it 1.15 each on average. These counts move charge from anions to cations, so they compare only between sites with like neighbours, and to about 0.03 electron. In our tests such counts followed large changes of a gradient, but not always those of about 10%.", "Vzz at other sites: Ca −0.73, Mg1 +0.45, Mg2 −0.32.", "At another element's site that isn't called unsure, a coarser mesh of k-points may change the gradient by up to a quarter, or by 0.04 × 10²¹ V/m² where it is small."]}, "run_times": {"this_property": ["r²SCAN single point with electric field gradients (11 atoms, 896 k-points): 15 s on 16 vCPUs (AMD EPYC).", "r²SCAN single point with electric field gradients (11 atoms, 396 k-points): 26 s on 4 vCPUs (AMD EPYC).", "r²SCAN single point (11 atoms, 396 k-points): 39 s on 4 vCPUs (AMD EPYC).", "Together these used 8.3 vCPU-minutes."]}}